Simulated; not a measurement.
{"formula": "FeCo3Ir4", "space_group": "I4/mmm", "property": "magnetic ground state among collinear orders", "method": {"name": "r²SCAN", "program": "dft", "known_error": "On metals of V to Ni other than oxides and halides in our tests, it told rightly whether a magnet has a net moment or is an antiferromagnet in 82 of 96, made strong magnets' net moments 14% too large on average, and gave moments to 13 of 22 that have no magnetic order. Its competing phases and elements may have used any of our builds. Put on one zero, their energies agreed within 0.13 meV per atom in nine of ten, but about one magnetic run in fifty ended in another state."}, "notes": ["The moments are spins alone, and a site's is that within a sphere whose radius is about 0.4 of its atom's shortest bond.", "A label such as Co1 counts that element's sites, in the structure's order.", "The values with spin–orbit coupling rest on a further run, with no atom moved and the spins started along c. All the others leave it out.", "The polarisation is averaged over about 0.1 eV.", "Moments that are too large can reverse the polarisation's sign, as they do in iron.", "r²SCAN puts the magnetic metals Cr, Fe and Co too low in energy beside many of their compounds, so one that has been made can seem unstable, most of all where that element is among its competing phases.", "In our tests r²SCAN made most magnetic metals' net moments too large, a few by over half. A weak moment can be several times too large, and even a large one may not be real."], "caution": "Some of these results are doubtful; see the notes after them.", "structure": {"cell": {"a": 3.805, "c": 14.148}, "sites": [["Fe", "2a", 0, 0, 0], ["Co", "2b", 0, 0, 0.5], ["Co", "4e", 0, 0, 0.2501], ["Ir", "8g", 0, 0.5, 0.1264]], "relaxed_in": "r²SCAN", "starting_structure": "a calculated one from the Alexandria database"}, "values": {"magnetic_order": "ferrimagnetic", "kind_of_order_is_decided_in_this_method": false, "net_moment_μB_per_formula_unit": 0.01, "magnetisation_T": 0.001, "site_moments_μB": {"Fe": -3.1, "Co1": -1.79, "Co2": 2.08, "Ir": 0.18}, "spin_polarisation_at_fermi_level_percent": 1, "with_spin_orbit": {"sizes_of_spin_moments_μB": {"Fe": 3.08, "Co": {"from": 1.77, "to": 2.04}, "Ir": 0.17}, "net_spin_moment_μB_per_formula_unit": 0.06}, "without_it_on_the_same_k_points": {"sizes_of_spin_moments_μB": {"Fe": 3.1, "Co": {"from": 1.8, "to": 2.08}, "Ir": 0.17}, "net_spin_moment_μB_per_formula_unit": 0.04}, "list_of_orders": [{"order": "the ground state's order (spins opposed in none of the Co1–Fe pairs at 2.68 Å, none of the Co2–Co2 pairs at 2.68 Å and all of the Co2–Fe pairs at 3.64 Å)", "energy_meV_per_magnetic_atom": -84}, {"order": "spins opposed in half of the Co1–Fe pairs at 2.68 Å, half of the Co2–Co2 pairs at 2.68 Å and none of the Co2–Fe pairs at 3.64 Å", "energy_meV_per_magnetic_atom": -82}, {"order": "Co opposed to Fe (spins opposed in all of the Co1–Fe pairs at 2.68 Å, none of the Co2–Co2 pairs at 2.68 Å and all of the Co2–Fe pairs at 3.64 Å)", "energy_meV_per_magnetic_atom": -17.7}, {"order": "parallel spins", "energy_meV_per_magnetic_atom": 0}]}, "ground_state": {"method": "r²SCAN", "program": "dft", "energy_above_hull_meV_per_atom": 74}, "notes_on_the_results": {"notes": ["Another order lies about as low in the rougher runs, and the net moment is small, so the kind of order isn't decided.", "By their coarse meshes of k-points, the list's energies can be several meV off.", "Spins are parallel out to 2.69 Å, and opposed in all of the Co1–Co2 pairs at 3.54 Å and in all of the Co2–Fe pairs at 3.54 Å.", "This is the lowest state found from 16 collinear starts. The list's distances and energies, per Fe or Co atom, are from rougher runs with fewer k-points, on the structure relaxed from parallel spins. With the two compared states relaxed and with the full k-points, this state lies 96 meV per Fe or Co atom below parallel spins. The list leaves out further states, from −9.4 up."]}}